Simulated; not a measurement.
{"formula": "ZrTi6Ge4", "space_group": "R-3m", "property": "relaxed structure and formation energy", "method": {"name": "r²SCAN", "program": "dft", "known_error": "On alloys and other crystals with few anions or none in our tests, it missed measured formation enthalpies by 0.05 eV per atom and volumes by 1.5% on average. Its competing phases and elements may have used any of our builds. Put on one zero, their energies agreed within 0.13 meV per atom in nine of ten, but about one magnetic run in fifty ended in another state."}, "notes": ["A learned potential took the relaxation's first steps, and DFT finished it. No distortion of lower symmetry was looked for, except any that an order of spins or orbitals brings, so the crystal may be unstable against one.", "The hull is built from a list of measured and predicted phases of these elements, in the same method. Most of those were relaxed by a learned potential and then loosely by DFT, which in a few left the potential's cell as it was.", "In our tests the cohesive energies of 22 transition metals missed by 0.4 eV per atom on average, and a compound carries its elements' errors in proportion.", "The states at the Fermi level are averaged over about 0.1 eV.", "A label such as Ge1 counts that element's sites, in the structure's order.", "The formation energy is relative to ω-Zr (lower in r²SCAN than its usual form), ω-Ti (lower in r²SCAN than its usual form) and diamond Ge.", "Our list of phases has no other structure of this formula, so none was compared."], "caution": "Some of these results are doubtful; see the notes after them.", "structure": {"cell": {"a": 5.468, "c": 21.211}, "sites": [["Zr", "3a", 0, 0, 0], ["Ti", "18h", 0.1653, 0.8347, 0.4369], ["Ge", "6c", 0, 0, 0.1269], ["Ge", "6c", 0, 0, 0.3329]], "relaxed_in": "r²SCAN", "before_relaxation": {"source": "a calculated one from the Open Quantum Materials Database", "space_group": "R-3m", "cell": {"a": 5.444, "c": 21.279}, "sites": [["Zr", "3a", 0, 0, 0], ["Ti", "18h", 0.1652, 0.8348, 0.4374], ["Ge", "6c", 0, 0, 0.1259], ["Ge", "6c", 0, 0, 0.3329]]}}, "values": {"formation_energy_eV_per_atom": -0.656, "energy_above_hull_meV_per_atom": 116, "cohesive_energy_eV_per_atom": 5.14, "band_gap_eV": 0.0, "states_at_fermi_level_per_eV_per_atom": 0.7, "unenhanced_sommerfeld_coefficient_mJ_per_K2_per_mol_of_atoms": 1.65, "density_g_per_cm3": 6.07, "volume_Å3_per_atom": 16.64, "magnetic_order": "ferromagnetic", "kind_of_order_is_decided_in_this_method": false, "net_moment_μB_per_formula_unit": 3.46, "dimensions_of_bonding": 3, "is_polar": false, "nearest_neighbours_Å": {"Zr–Ge": 2.69, "Ti–Ge": 2.7}, "neighbours": {"Zr": "8 Ge (2 at 2.69 and 6 at 3.16 Å, the nearest two 180° apart) and 12 Ti at 3.51 Å", "Ti": "5 Ge (2 at 2.70, 1 at 2.71 and 2 at 2.78 Å), 6 Ti (2 at 2.71, 2 at 2.76 and 2 at 3.10 Å) and 2 Zr at 3.51 Å", "Ge1": "1 Zr at 2.69 Å and 9 Ti (3 at 2.70 and 6 at 2.78 Å)", "Ge2": "6 Ti (3 at 2.70 and 3 at 2.71 Å), 3 Zr at 3.16 Å and 3 Ge at 3.16 Å"}, "lowest_mixture_of_other_formulas": [{"formula": "Ti5Ge3", "space_group": "P6_3/mcm", "share_of_atoms": 0.727, "formation_energy_eV_per_atom": -0.75, "structure_is_from": "the Materials Project"}, {"formula": "ZrTiGe", "space_group": "P4/nmm", "share_of_atoms": 0.273, "formation_energy_eV_per_atom": -0.831, "structure_is_from": "our own calculations"}], "energy_above_that_mixture_meV_per_atom": 116}, "notes_on_the_results": {"notes": ["The magnetic order is undecided, since the lowest states are too close to rank with confidence. DFT often gives a metal weak moments that the real one lacks, so this one's may not be real."]}, "run_times": {"relaxation_and_ground_state": ["The learned potential PET-MAD, first guess at the structure, which DFT may not use (11 atoms): 13 s on 4 vCPUs (AMD EPYC).", "r²SCAN single point, 5 runs (11 atoms): from 8 s (196 k-points, light settings) to 21 s (196 k-points, spin-polarised, light settings) on 4 vCPUs, summing to 73 s.", "r²SCAN single point, 13 runs (spin-polarised): from 11 s (22 atoms, 98 k-points, light settings) to 86 s (22 atoms, 100 k-points, light settings) on 16 vCPUs (Intel Xeon), summing to 8.9 min.", "r²SCAN relaxation, 2 runs (spin-polarised, 5 steps): 22 s (11 atoms, 245 k-points) and 59 s (22 atoms, 121 k-points) on 16 vCPUs (Intel Xeon).", "r²SCAN single point, 2 runs (11 atoms, 196 k-points, spin-polarised, light settings): 2.1 to 5.6 min each on 16 vCPUs (Intel Xeon).", "r²SCAN single point with band energies (11 atoms, 784 k-points, bands at 154 k-points, spin-polarised): 36 s on 16 vCPUs (Intel Xeon).", "Together these used 5.0 vCPU-hours."]}}